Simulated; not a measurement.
{"formula": "Mg2Pd3Au2", "space_group": "C2/m", "property": "Bader charges", "method": {"name": "r²SCAN, with Bader's analysis of the density", "program": "our DFT code", "known_error": "In our tests on over 100 crystals, our DFT code's and VASP's mean charges of an element differed by 0.01 e in the median, and by about 0.3 e at most, in perchlorates, where our DFT code's match a calculation with all the electrons."}, "notes": ["Sites are numbered by element in the order of the structure's list, and are given only where an element's atoms differ by 0.05 e or more.", "A Bader charge is not an oxidation state: in a salt it's usually smaller, and in an alloy it also counts how the atoms share the space.", "Our own script averages the atoms' charges, and gives any maximum of the density on a bond between two like atoms of a non-metal or metalloid to those atoms.", "Electrons between the atoms, as in an electride, count as an atom's unless the density has a maximum there.", "The values leave out spin–orbit coupling."], "structure": {"cell": {"a": 8.849, "b": 4.034, "c": 6.412, "beta": 100.08}, "sites": [["Mg", "4i", 0.2966, 0, 0.8359], ["Pd", "2a", 0, 0, 0], ["Pd", "4i", 0.1372, 0, 0.4281], ["Au", "4i", 0.4153, 0, 0.2747]], "relaxed_in": "r²SCAN", "starting_structure": "a calculated one from the Alexandria database"}, "values": {"mean_charges_e": {"Mg": 1.62, "Pd": -0.5, "Au": -0.87}, "charges_of_unlike_sites_e": {"Pd1": -0.71, "Pd2": -0.39}, "mean_basin_volumes_Å3": {"Mg": 5.5, "Pd": 18.7, "Au": 22.7}}, "ground_state": {"method": "r²SCAN", "program": "our DFT code", "energy_above_hull_meV_per_atom": 60, "magnetic_order": "none"}, "run_times": {"this_property": ["Our DFT code, r²SCAN single point with Bader charges (7 atoms, 784 k-points): 34 s on 4 vCPUs (AMD EPYC)."]}}